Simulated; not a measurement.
{"formula": "Si", "space_group": "Fd-3m", "property": "the elastic constants, and the bulk, shear and Young's moduli, in a hybrid", "method": {"name": "small strains in a hybrid, starting from the crystal as relaxed in r²SCAN0", "program": "dft", "run_in": "r²SCAN0", "as_run": ["The DFT code strained the relaxed crystal in r²SCAN0. Its stresses are corrected for a coarse k-mesh by runs of r²SCAN."], "in_general": "The crystal is strained slightly along each independent direction, in the hybrid that relaxed it and its own magnetic order. Each cell's atoms are relaxed on a coarse k-mesh, and r²SCAN's change of stress on a fine one corrects for that, except in a magnetic or correlated insulator, or where a strain nearly closes r²SCAN's gap. The moduli are Hill's means at 0 K. The DFT code relaxes the crystal and each strained cell's atoms, and gives the stresses. Our own scripts combine them and fit the constants."}, "notes": ["The DFT code strained the relaxed crystal in r²SCAN0. Its stresses are corrected for a coarse k-mesh by runs of r²SCAN."], "structure": {"origin_choice": 2, "cell": {"a": 5.427}, "sites": [["Si", "8a", 0.125, 0.125, 0.125]], "relaxed_in": "r²SCAN0", "starting_structure": "a measured one from the Crystallography Open Database"}, "values": {"bulk_modulus_in_GPa": 103, "shear_modulus_in_GPa": 72, "Young's_modulus_in_GPa": 176}, "notes_on_the_results": {"notes": ["Elastic constants in GPa (atoms relaxed under strains of about 1%): C₁₁ = 178, C₁₂ = 65.4, C₄₄ = 85.9.", "A polycrystal, by Hill's mean: bulk modulus 103 GPa, shear modulus 72.5 GPa, Young's modulus 176 GPa, Poisson's ratio 0.21.", "Held at the hybrid's lattice and not its own, and with its atoms relaxed, r²SCAN gives a bulk modulus of 101 GPa and a shear modulus of 69.0 GPa."]}, "run_times": {"this_calculation": ["r²SCAN relaxation in a fixed cell for the elastic constants, 3 runs (2 atoms, 11×11×11 k-mesh): from 2 s (1 step) to 6 s (3 steps) on 4 vCPUs (AMD EPYC), summing to 14 s.", "r²SCAN0 relaxation in a fixed cell for the elastic constants, 2 runs (2 atoms, 6×6×6 k-mesh, 2 steps): 13 to 25 s each on 16 vCPUs.", "r²SCAN single point for the elastic constants, 4 runs (2 atoms): from 1 s (6×6×6 k-mesh) to 2 s (11×11×11 k-mesh) on 4 vCPUs (AMD EPYC), summing to 6 s.", "Together these used 11 vCPU-minutes."]}}